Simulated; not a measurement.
{"formula": "Cu2CdGeTeS3", "space_group": "Cm", "property": "point defect", "of": {"defect": "Sb on Ge's site"}, "method": {"name": "HSE06 supercell at one k-point, with the atoms held where r²SCAN left them after a search in PBEsol, and corrected for its size", "program": "VASP 6.6.1, with our DFT code for the band gap and the permittivities, and pydefect 0.10.1 for the correction"}, "notes": ["VASP then ran HSE06 on three of the defect's structures and on the perfect cell, with the atoms held. Those are the states that were stable in r²SCAN or might become so, and the hybrid hasn't tested any other charge. The valence-band top is the perfect cell's highest level, moved by r²SCAN's step from its k-point to the true top, and the gap of 1.2 eV is HSE06's by our DFT code. These values leave out spin–orbit coupling, which hardly changes the ground state's gap.", "Only the nearest neighbours are listed, so longer bonds may be left out.", "The remaining notes are on the crystal's structure and ground state.", "r²SCAN puts Cu's and Ag's filled d levels too high, so such a compound's gap is typically 0.6 to 1.1 eV too narrow, and can close."], "caution": "Some of these results are doubtful; see the notes after them.", "structure": {"cell": {"a": 8.033, "b": 7.992, "c": 6.672, "beta": 125.58}, "sites": [["Cu", "4b", 0, 0.2234, 0], ["Cd", "2a", 0.4881, 0, 0.4547], ["Ge", "2a", 0.9656, 0, 0.4669], ["Te", "2a", 0.3575, 0, 0.7596], ["S", "2a", 0.8784, 0, 0.7346], ["S", "4b", 0.3474, 0.2754, 0.2073]], "relaxed_in": "r²SCAN", "starting_structure": "a calculated one from the Open Quantum Materials Database"}, "values": {"host_band_gap_eV": 1.2, "stable_charges": [1, 0, -1], "transition_levels": [{"charges": "+1/0", "above_valence_band_eV": 0.73, "below_conduction_band_eV": 0.47}, {"charges": "0/-1", "above_valence_band_eV": 0.97, "below_conduction_band_eV": 0.23}]}, "ground_state": {"method": "r²SCAN", "program": "our DFT code", "energy_above_hull_meV_per_atom": 41, "magnetic_order": "none"}, "notes_on_the_results": {"notes": ["Charges from +1 to −1 were calculated, in a supercell of 48 atoms whose images lie 10.4 Å apart. There, at one mean-value k-point, away from Γ, VASP relaxed eleven defect structures with PBEsol, and then, with r²SCAN, the best at each charge that the defect held. A relaxation stops, often at its first step in the second functional, once it is predicted to gain under 4 meV more in the first or 8 meV in the second, and that gain is counted. One that runs out of steps may have up to 50 meV left. The size correction (after Kumagai and Oba) uses a static permittivity of 11.2 to 11.7 by axis, from our DFT code's perturbation theory with r²SCAN. That functional gives this crystal a direct gap of only 0.50 eV, so the permittivity is a rough one, from a coarse k-mesh that avoids the points of high symmetry.", "As the Fermi level rises through the gap, the defect's charge goes from +1 to 0, then −1. (+1/0) lies 0.73 eV above the valence-band top and 0.47 eV below the conduction-band bottom. (0/−1) lies 0.97 eV above the valence-band top and 0.23 eV below the conduction-band bottom.", "Counting from the valence-band top, the study from r²SCAN's energies, in the same gap, has (+1/0) at 0.69 eV; (0/−1) at 1.03 eV.", "At a charge of +1, it has 3 S at 2.45 to 2.48 Å and 1 Te at 2.73 Å, where Ge had 3 S at 2.28 Å and 1 Te at 2.56 Å. At a charge of 0, with one unpaired electron and 66% of the atoms' spin on three S and one Sb, it has 3 S at 2.55 to 2.58 Å and 1 Te at 2.80 Å, where Ge had 3 S at 2.28 Å and 1 Te at 2.56 Å, and lies 0.3 Å off the site. At a charge of −1, it has 3 S at 2.58 to 2.62 Å and 1 Te at 2.86 Å, where Ge had 3 S at 2.28 Å and 1 Te at 2.56 Å, and lies 0.6 Å off the site.", "Not every starting structure settled in the search for a distortion that traps an electron at a charge of +1, so a lower state at a charge of 0 may have been missed."], "on_the_method": {"known_error": "Twenty donors' levels were 0.13 eV from measured ones on average, but the eight deeper than 0.1 eV were 0.3 off and the worst 1.2."}}, "run_times": {"this_property": ["Our DFT code, r²SCAN single point (8 atoms, 60 k-points): 6 s on 4 vCPUs (AMD EPYC).", "Our DFT code, HSE06 single point with band energies (8 atoms, 80 k-points, bands at 1 k-point): 44 s on 16 vCPUs (AMD EPYC).", "Our DFT code, r²SCAN single point with band energies (8 atoms, 5×5×5 k-mesh, bands at 4 k-points): 11 s on 4 vCPUs (AMD EPYC).", "Our DFT code, r²SCAN DFPT permittivity and Born charges with their ground state (8 atoms, 48 k-points): 69 s on 16 vCPUs (AMD EPYC).", "Our DFT code, r²SCAN DFPT Γ-point phonons with their ground state (8 atoms, 48 k-points): 9.9 min on 16 vCPUs (AMD EPYC).", "pydefect, finite-size charge corrections, 12 runs: 2 to 3 s each on 4 vCPUs, summing to 26 s.", "Its runs, timed or not, include those on the perfect crystal, and the semilocal search for the defect's structures."]}}